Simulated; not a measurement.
{"formula": "Sc4Ru5Sn", "space_group": "P4/mmm", "property": "optical response and colour of a metal", "method": {"name": "r²SCAN", "program": "dft", "known_error": "In our tests on 21 metals, its reflectance near 633 nm missed the measured one by 4 percentage points in the median, but by 19 to 28 in copper, TiN and AuAl₂, and in an earlier test by 38 in VN."}, "notes": ["The spectrum is that of independent particles, without local fields or spin–orbit coupling. The free electrons' damping isn't calculated, but taken as 0.1 eV. The transitions between bands are smeared by 0.1 eV, and their lifetimes, which would smooth peaks and dips, are left out.", "A reflectance is a flat surface's at normal incidence, and the colour is that of its mirror reflection in daylight. They and ε are means over polarisations. The film is free-standing and has that mean ε, and the sunlight is AM1.5G. The sphere is far smaller than the wavelength, and a value for a range is a mean over photon energy. The dip is the lowest clear local minimum from 390 to 750 nm, and its place is only rough.", "The lowest plasmon is taken as the first energy at which ε₁ rises through zero with an ε₂ under 2, or under 5 if that zero is sharp. The strongest peak of energy loss can lie far higher. Over 8 eV ε₁ often grazes zero, so the plasmon can be many eV wide, and another zero could have counted. Its energy hasn't been tested against measurement."], "structure": {"cell": {"a": 3.205, "c": 15.877}, "sites": [["Sc", "2g", 0, 0, 0.1002], ["Sc", "2g", 0, 0, 0.3006], ["Ru", "1c", 0.5, 0.5, 0], ["Ru", "2h", 0.5, 0.5, 0.2009], ["Ru", "2h", 0.5, 0.5, 0.403], ["Sn", "1b", 0, 0, 0.5]], "relaxed_in": "r²SCAN", "starting_structure": "a calculated one from the Alexandria database"}, "values": {"unscreened_plasma_energy_of_free_electrons_eV": 5.76, "least_unscreened_plasma_energy_over_polarisations_eV": 4.03, "polarisation_of_plasmon_and_onset": "across c", "lowest_plasmon_eV": 11.63, "interband_onset_eV": null, "reflectance_percent": {"450 nm": 42, "550 nm": 42, "633 nm": 34, "650 nm": 33}, "permittivity_at_633_nm": {"ε1": 6.3, "ε2": 9.4}, "dip_in_reflectance": {"wavelength_nm": 650, "reflectance_percent": 33}, "interband_ε2": {"0.5 eV": 59, "0.75 eV": 27, "1 eV": 10, "1.25 eV": 7.7, "1.5 eV": 7.1, "2 eV": 9.5, "3 eV": 13, "5 eV": 12}, "colour_CIELAB": {"L*": 70, "a*": -7, "b*": -1, "C*": 7}, "sunlight_absorbed_by_an_opaque_piece_percent": 44, "daylight_through_a_10_nm_film_percent": 32, "width_of_hyperbolic_range_eV": 0.0, "absorption_of_a_small_sphere_in_water_um2_per_um3": {"400 to 700 nm": 13, "700 to 1350 nm": 10}, "mean_interband_ε2_from_800_to_2500_nm": 18}, "ground_state": {"method": "r²SCAN", "program": "dft", "energy_above_hull_meV_per_atom": 45, "magnetic_order": "none"}, "notes_on_the_results": {"notes": ["The free electrons' plasma energy is 5.76 eV (6.5 across c and 4.0 along c). The plasmon is given for light polarised across c, where the crystal conducts best. That polarisation's ε₁ first rises through zero at 1.54 eV, but with an ε₂ of 7.4 that is too damped to count as a plasmon. The lowest zero that is sharp, or has little loss, is the plasmon at 11.63 eV.", "Up to 8 eV, the mean ε₂ of the transitions between bands has a local peak of 21 at 3.8 eV. For light polarised across c, the ε₂ of the transitions between bands is already over 1 at 0.3 eV, the lowest energy that is looked at, so no onset is given. A clear window, in which it stays under 1 just above the plasmon, is looked for only where the plasmon lies under 5 eV.", "At 633 nm, by axis, ε is 7.3 + 11i across c and 4.5 + 6.1i along c. Depending on the polarisation, it reflects 38% across c and 27% along c, a contrast of 11 points.", "Between 0.5 and 5 eV, a small sphere of it in water absorbs with its most prominent peak at 1.45 eV, where its cross-section for each volume is 19 μm² per μm³ and ε is −3.3 + 6.5i for the polarisation that absorbs most. By 5 eV that cross-section has risen further, to 44. The sphere's plasmon needs ε₁ near −3.5 and a small ε₂.", "From 1.55 eV to 1.84 eV, ε₁ is negative for one polarisation and positive for another. But to count as hyperbolic it has to be larger in size than ε₂ in both, and no such range is 0.05 eV wide. Within that stretch it comes nearest at 1.75 eV, where ε is 4.3 + 9.1i across c and −3.2 + 7.0i along c."]}, "run_times": {"this_property": ["r²SCAN single point with independent-particle optics (10 atoms, 392 k-points, 166 bands, k·p interpolation between the k-points): 2.1 min on 4 vCPUs (AMD EPYC)."]}}